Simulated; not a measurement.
{"formula": "LaRuGa3", "space_group": "Pm-3m", "property": "magnetic ground state among collinear orders", "method": {"name": "r²SCAN", "program": "dft", "known_error": "On metals with no moment on V to Ni or in an f shell in our tests, it told rightly whether a magnet has a net moment or is an antiferromagnet in 4 of 7, gave moments to 7 of 18 that have no magnetic order, and made weak magnets' moments several times too large. Its competing phases and elements may have used any of our builds. Put on one zero, their energies agreed within 0.13 meV per atom in nine of ten, but about one magnetic run in fifty ended in another state."}, "notes": ["The moments are spins alone, and a site's is that within a sphere whose radius is about 0.4 of its atom's shortest bond.", "This is the lowest state found from five collinear starts."], "caution": "Some of these results are doubtful; see the notes after them.", "values": {"magnetic_order": "ferromagnetic", "kind_of_order_is_decided_in_this_method": false, "net_moment_μB_per_formula_unit": 0.08, "magnetisation_T": 0.01, "site_moments_μB": {"Ru": 0.07}, "spin_polarisation_at_fermi_level_percent": -22}, "structure": {"cell": {"a": 6.582}, "sites": [["La", "3c", 0, 0.5, 0.5], ["Ru", "3d", 0.5, 0, 0], ["Ga", "1b", 0.5, 0.5, 0.5], ["Ga", "8g", 0.2013, 0.2013, 0.2013]], "relaxed_in": "r²SCAN", "starting_structure": "a calculated one, made by putting other elements into a structure from the Materials Project or the Crystallography Open Database and relaxing it with the learned potential PET-OMat"}, "ground_state": {"method": "r²SCAN", "program": "dft", "energy_above_hull_meV_per_atom": 67}, "notes_on_the_results": {"notes": ["Its moments are too faint for the states to be ranked, so the kind of order isn't decided.", "The polarisation is averaged over about 0.1 eV, and is negative since it favours the minority spin.", "DFT often gives a metal weak moments that the real one lacks, so this one's may not be real."]}}